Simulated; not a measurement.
{"formula": "Ti3SiC2", "space_group": "P6_3/mmc", "property": "relaxed structure and ground state", "method": {"name": "B3LYP", "program": "dft", "in_general": "The crystal is relaxed with density functional theory in a plane-wave PAW code, using B3LYP, a hybrid functional that was fitted to molecules, with a fifth of exact exchange, with spin. DFT starts from a learned potential's guess (PET-MAD or PET-OMat) where that lies near the starting structure, and from the starting structure too where the guess goes far. A few collinear magnetic orders are tried wherever a moment survives, and the relaxation keeps the starting symmetry unless such an order lowers it. All this is at 0 K, for perfectly ordered crystals, without zero-point energy, spin–orbit coupling, a Hubbard U or long-range dispersion forces. Here r²SCAN relaxes each crystal first and searches its magnetic orders. B3LYP then relaxes it again on a coarser k-mesh, and its energy is corrected to the usual mesh by the change that r²SCAN shows between the two. In HSE06, where we tested it, that leaves an error of about 2 meV per atom in an insulator, and up to 20 in a metal. Where both functionals give a crystal no moments and a gap of over 0.15 eV, and r²SCAN shows that the coarser mesh displaces its structure, that is corrected in the same way."}, "notes": ["B3LYP began from r²SCAN's result, and ran on a coarser k-mesh. Its energy is corrected to the usual mesh by the change that r²SCAN shows between the two, which in a metal leaves it uncertain by 5 to 20 meV per atom."], "structure": {"cell": {"a": 3.085, "c": 17.697}, "sites": [["Ti", "2a", 0, 0, 0], ["Ti", "4f", "1/3", "2/3", 0.135], ["Si", "2b", 0, 0, 0.25], ["C", "4f", "1/3", "2/3", 0.5728]], "relaxed_in": "B3LYP", "starting_structure": "a measured one from the Crystallography Open Database", "before_relaxation": {"space_group": "P6_3/mmc", "cell": {"a": 3.058, "c": 17.623}, "sites": [["Ti", "2a", 0, 0, 0], ["Ti", "4f", "1/3", "2/3", 0.1355], ["Si", "2b", 0, 0, 0.25], ["C", "4f", "1/3", "2/3", 0.5722]]}}, "values": {"volume_Å3_per_atom": 12.15, "density_g_per_cm3": 4.46, "band_gap_eV": 0.0, "magnetic_order": "none"}, "measured": ["Measured at an unlisted temperature: a = 3.058 Å and c = 17.623 Å (Kisi et al., Journal of Physics and Chemistry of Solids, 1998; COD 9009647). The relaxed volume is 2.2% larger. In the measured cell, the relaxed fractional coordinates put every atom within 0.02 Å of its measured place."], "notes_on_the_results": {"notes": ["Relaxed Ti₃SiC₂: space group P6_3/mmc, 12 atoms in the primitive cell, 12.15 Å³ per atom, 4.46 g/cm³", "Neighbours: Ti1 has 6 C at 2.20 Å and 12 Ti (6 at 2.98 and 6 at 3.08 Å) [TiC₆ octahedron]. Ti2 has 3 C at 2.09 Å, 3 Si at 2.70 Å and 9 Ti (3 at 2.98 and 6 at 3.08 Å). Si has 6 Ti at 2.70 Å. C has 6 Ti (3 at 2.09 and 3 at 2.20 Å) [CTi₆ octahedron, angles 88 to 95°]. The shortest Si–Si distance is 3.08 Å.", "Formation energy: −0.862 eV per atom, from hcp Ti (space group P6_3/mmc), Si (space group Fd-3m) and graphite (space group P6_3/mmc).", "Magnetism: no moments. No lower state with moments came from a search in r²SCAN, or from a start with high spins in B3LYP.", "r²SCAN had relaxed the crystal to 12.01 Å³ per atom.", "Band gap (B3LYP): none, so it is a metal."]}, "run_times": {"this_calculation": ["r²SCAN single point, 7 runs (12 atoms): from 4 s (128 k-points) to 25 s (288 k-points, spin-polarised, light settings) on 4 vCPUs, summing to 83 s.", "r²SCAN relaxation (12 atoms, 432 k-points, 6 steps): 11 s on 16 vCPUs (Intel Xeon).", "B3LYP single point, 3 runs (12 atoms, 128 k-points): from 61 s to 2.7 min (spin-polarised) on 16 vCPUs, summing to 5.9 min.", "B3LYP relaxation (12 atoms, 128 k-points, 4 steps): 3.4 min on 16 vCPUs (AMD EPYC).", "Together these used 2.6 vCPU-hours."]}}